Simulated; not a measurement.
{"formula": "NbO2", "space_group": "C2/m", "property": "surface energy and work function", "of": {"face": "(0 0 1)", "termination": "O, with Nb at 1.78 Å beneath it as cut"}, "method": {"name": "r²SCAN on a slab", "program": "dft", "known_error": "In our r²SCAN tests, work functions were 0.2 eV too low on average and up to 0.7 (37 faces of 16 crystals), and five elements' mean surface energies within 21% of measurement; compounds' are untested."}, "notes": ["The surface stress is rough: in our test on one face of a metal, it went from 0.8 to 1.9 N/m with the mesh and the thickness.", "The cut isn't flat, but goes round some atoms.", "The cut breaks 7.8 Nb–O (2.11 Å) bonds per nm², for the two new faces together.", "The slab is bare and stoichiometric. A learned potential (PET-OMat) chose its cut and starting positions, from which r²SCAN relaxed it. A reconstruction may have been missed, and no other thickness was tried."], "caution": "The crystal's structure or ground state is in some doubt; see the notes after the results.", "values": {"surface_energy_J_per_m2": 0.85, "work_function_eV": 5.15, "tensile_surface_stress_averaged_over_directions_N_per_m": 0.5, "outer_atoms_move_out_from_slab_middle_A": {"O": -0.01}}, "structure": {"cell": {"a": 13.191, "b": 3.87, "c": 6.842, "beta": 111.56}, "sites": [["Nb", "4i", 0.0892, 0, 0.1561], ["Nb", "4i", 0.1932, 0, 0.7659], ["O", "4i", 0.0641, 0, 0.8335], ["O", "4i", 0.1387, 0, 0.4868], ["O", "4i", 0.2654, 0, 0.1548], ["O", "4i", 0.3611, 0, 0.8276]], "relaxed_in": "r²SCAN", "starting_structure": "a calculated one from the Alexandria database", "slab": {"atoms": 24, "thickness_A": 12.7, "surface_cell": {"a": 3.87, "b": 6.87, "gamma": 73.6}}}, "ground_state": {"method": "r²SCAN", "program": "dft", "energy_above_hull_meV_per_atom": 47, "magnetic_order": "none"}, "notes_on_the_results": {"notes": ["Another cut of this face gives 1.31 J/m².", "The remaining notes are on the crystal's structure and ground state.", "The crystal lies 47 meV per atom above another structure of this formula, one from the Materials Project in space group I4_1/a.", "The ground state's bands, in r²SCAN, touch or overlap only slightly, and that functional can close a real gap."]}, "run_times": {"this_property": ["The learned potential PET-OMat, first guess at the structure, which DFT may not use (12 atoms): 10 s on 4 vCPUs (AMD EPYC).", "The learned potential PET-OMat, screening and relaxations of candidate slabs, 3 runs (at most 112 atoms): from 63 s (1 face) to 10 min (15 faces) on 16 vCPUs (AMD EPYC), summing to 12 min.", "r²SCAN relaxation in a fixed cell, 5 runs (24 atoms, cell with vacuum): from 30 s (50 k-points, 8 steps) to 42 s (60 k-points, 11 steps) on 16 vCPUs (AMD EPYC), summing to 2.9 min.", "r²SCAN single point, 8 runs: from 19 s (12 atoms, 1,232 k-points) to 34 s (24 atoms, 112 k-points, cell with vacuum) on 16 vCPUs (AMD EPYC), summing to 3.5 min.", "Together these used 5.0 vCPU-hours.", "These runs were for 5 cuts of its faces together."]}}